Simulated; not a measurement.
{"formula": "Co2CuGa3", "space_group": "P4/mmm", "property": "orbital make-up of the electronic states", "method": {"name": "r²SCAN, with Löwdin's projections of the states", "program": "our DFT code", "known_error": "In our tests on 61 crystals, our DFT code and VASP agreed within 0.05 eV on a centre and 1 point on a share nine times in ten, but another choice of orbitals often changes a share by 10 to 60% of itself, and typically moves a centre by 0.1 eV, or by 0.3 for an early metal's d and 0.7 for a metal's p."}, "notes": ["Our DFT code projects the states on free atoms' orbitals, made orthogonal by Löwdin's method, and our own script averages over energy, so counts and shares are approximate.", "A shell's centre is the mean energy of the middle 80% of its filled states, over all its element's atoms, and its marks are the means around their 10% and 90% points. Its count includes its share of the bonds, so a formally empty shell has one too.", "Energies are from the Fermi level, and states are counted down to −12 eV, or −17 for Ga 4s and Ga 4p. A shell may have gaps between its marks, so its centre is a mean and needn't be a level. Weight in a distant band can pull a mark far out, and the centre too.", "Densities of states are of both spins, and are converged to about 5%, except beside narrow peaks and in dips. Those at the Fermi level are averaged over about 0.1 eV, so beside a steep edge they take in its tail.", "The rest of the states lies in shells that aren't named, such as most elements' outer s, or in no orbital, as between the atoms. Most metals' empty p shells aren't projected on, so their neighbours' counts and shares take in part of that weight.", "The remaining notes are on the crystal's structure and ground state.", "r²SCAN puts the magnetic metals Cr, Fe and Co too low in energy beside many of their compounds, so one that has been made can seem unstable, most of all where that element is among its competing phases.", "r²SCAN can give a metal moments that are too large, or that the real one lacks, and can choose the wrong order."], "caution": "The crystal's structure or ground state is in some doubt; see the notes after the results.", "values": {"filled_shells": {"Co 3d": {"electrons_per_atom": 8.0, "centre_eV": -1.78, "lower_mark_eV": -3.8, "upper_mark_eV": -0.6}, "Cu 3d": {"electrons_per_atom": 9.7, "centre_eV": -3.93, "lower_mark_eV": -5.1, "upper_mark_eV": -2.8}, "Ga 4s": {"electrons_per_atom": 1.1, "centre_eV": -7.77, "lower_mark_eV": -10.9, "upper_mark_eV": -3.6}, "Ga 4p": {"electrons_per_atom": 2.4, "centre_eV": -4.65, "lower_mark_eV": -9.3, "upper_mark_eV": -1.2}}, "states_at_the_fermi_level_per_eV_per_atom": 0.3, "mean_states_per_eV_per_atom_in_ranges_from_the_fermi_level": {"−1.5 to 0 eV": 0.97, "−0.3 to 0 eV": 0.39, "0 to 0.3 eV": 0.27, "0 to 1.5 eV": 0.35}, "shares_at_the_fermi_level_percent": {"Co 3d": 58, "Ga 4p": 25, "Ga 4s": 5, "Cu 3d": 4, "the rest": 8}, "states_at_the_fermi_level_per_eV_per_atom_of_its_element": {"Co 3d": 0.53, "Cu 3d": 0.071, "Ga 4s": 0.031, "Ga 4p": 0.15}}, "structure": {"cell": {"a": 2.871, "c": 8.846}, "sites": [["Co", "2g", 0, 0, 0.3379], ["Cu", "1a", 0, 0, 0], ["Ga", "1d", 0.5, 0.5, 0.5], ["Ga", "2h", 0.5, 0.5, 0.1801]], "relaxed_in": "r²SCAN", "starting_structure": "a calculated one from the Alexandria database"}, "ground_state": {"method": "r²SCAN", "program": "our DFT code", "energy_above_hull_meV_per_atom": 58, "magnetic_order": "antiferromagnetic"}, "notes_on_the_results": {"notes": ["Within 1.5 eV of the Fermi level the density of states, per eV and atom and averaged over about 0.1 eV, is highest (1.71) at −1.20 eV. It stays above half of that from −2.03 to −0.53 eV, which reaches beyond those 1.5 eV. Within 1.5 eV of the Fermi level it is lowest (0.22) at +0.50 eV.", "The remaining notes are on the crystal's structure and ground state.", "Against the structure on which the magnetic orders were first compared, the lowest one's relaxation strains the crystal by up to 3.4% and shifts atoms by up to 0.04 Å."]}, "run_times": {"this_property": ["Our DFT code, r²SCAN single point with density of states (6 atoms, 576 k-points, 4,232-point k-mesh for the density of states, spin-polarised): 55 s on 16 vCPUs (AMD EPYC)."]}}